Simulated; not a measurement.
{"formula": "Ir4GeSi3", "space_group": "Pm", "property": "Bader charges", "method": {"name": "r²SCAN, with Bader's analysis of the density", "program": "our DFT code", "known_error": "In our tests on over 100 crystals, our DFT code's and VASP's mean charges of an element differed by 0.01 e in the median, and by about 0.3 e at most, in perchlorates, where our DFT code's match a calculation with all the electrons."}, "notes": ["Sites are numbered by element in the order of the structure's list, and are given only where an element's atoms differ by 0.05 e or more.", "A Bader charge is not an oxidation state: in a salt it's usually smaller, and in an alloy it also counts how the atoms share the space.", "Our own script averages the atoms' charges, and gives any maximum of the density on a bond between two like atoms of a non-metal or metalloid to those atoms.", "Electrons between the atoms, as in an electride, count as an atom's unless the density has a maximum there.", "The values leave out spin–orbit coupling."], "values": {"mean_charges_e": {"Ir": -1.12, "Ge": 0.59, "Si": 1.3}, "charges_of_unlike_sites_e": {"Ir1": -1.07, "Ir2": -1.27, "Ir3": -0.89, "Ir4": -1.26, "Si1": 1.44, "Si2": 1.14, "Si3": 1.32}, "mean_basin_volumes_Å3": {"Ir": 19.1, "Ge": 12.2, "Si": 9.2}}, "structure": {"cell": {"a": 5.542, "b": 3.358, "c": 6.247, "beta": 89.9}, "sites": [["Ir", "1a", 0, 0, 0], ["Ir", "1a", 0.4963, 0, 0.0842], ["Ir", "1b", 0.0036, 0.5, 0.6007], ["Ir", "1b", 0.4947, 0.5, 0.5063], ["Ge", "1a", 0.8142, 0, 0.3663], ["Si", "1a", 0.3173, 0, 0.7292], ["Si", "1b", 0.1852, 0.5, 0.2271], ["Si", "1b", 0.6801, 0.5, 0.8635]], "relaxed_in": "r²SCAN", "starting_structure": "a calculated one from the Open Quantum Materials Database"}, "ground_state": {"method": "r²SCAN", "program": "our DFT code", "energy_above_hull_meV_per_atom": 20, "magnetic_order": "none"}, "run_times": {"this_property": ["Our DFT code, r²SCAN single point with Bader charges (8 atoms, 756 k-points): 23 s on 16 vCPUs (AMD EPYC)."]}}